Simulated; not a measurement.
{"material": "amorphous As₁₂Te₅₀S₃₈", "nominal_atomic_percent": {"As": 12.0, "S": 38.0, "Te": 50.0}, "how_its_cells_were_made": "A learned potential (a NEP) cooled 6 melts of about 100 atoms (starting temperature 1200 K) at 0.7 K/ps, under 0.3 GPa, and another, PET-MAD, annealed them. VASP, in r²SCAN+rVV10 without spin, then relaxed each glass's atoms and volume at 0 K. The melts were cooled under a load, which was chosen to bring six trial glasses near their measured densities. So fast a quench leaves more disorder than a real glass has, and the composition may really crystallise or unmix.", "cell": "Number 3 of 6. One cell's values scatter about the glass's.", "atoms_in_the_cell": {"As": 12, "S": 38, "Te": 50}, "structure": {"method": "A learned potential's quench, last relaxed in r²SCAN+rVV10 by our DFT code.", "cubic_cell_side_angstrom": 14.592, "positions_angstrom": {"As": [[4.32, 9.79, 6.25], [6.96, 2.11, 9.59], [12.7, 4.18, 9.61], [0.77, 13.59, 4.25], [3.7, 3.09, 8.83], [0.98, 10.1, 6.77], [9.03, 14.14, 4.89], [1.04, 3.86, 11.36], [3.24, 10.17, 9.32], [2.0, 2.77, 5.91], [3.37, 0.38, 3.09], [2.72, 6.37, 9.52]], "S": [[9.02, 0.42, 6.97], [14.18, 3.03, 8.2], [4.75, 0.82, 1.3], [9.06, 11.77, 13.73], [8.62, 5.26, 1.22], [2.21, 1.47, 13.38], [3.42, 11.57, 7.3], [14.12, 0.54, 3.28], [8.64, 11.07, 6.3], [13.41, 3.32, 11.64], [5.79, 3.28, 7.97], [3.9, 4.71, 10.47], [2.79, 4.46, 7.24], [1.84, 9.91, 1.83], [9.49, 3.77, 8.45], [4.67, 8.73, 8.26], [4.53, 4.84, 4.5], [3.27, 1.04, 6.58], [1.18, 9.24, 8.87], [8.19, 9.71, 7.84], [7.87, 1.17, 3.76], [2.21, 13.08, 2.53], [5.17, 8.31, 2.31], [10.83, 2.84, 9.69], [4.9, 13.81, 4.27], [7.28, 3.79, 11.19], [3.59, 11.24, 12.74], [14.55, 10.78, 2.15], [10.58, 10.84, 5.84], [2.37, 8.78, 5.58], [11.44, 2.57, 1.32], [11.11, 0.06, 4.29], [14.4, 11.43, 4.07], [0.6, 5.81, 10.21], [5.2, 1.42, 10.94], [2.99, 3.58, 3.97], [12.66, 14.19, 10.64], [1.42, 8.07, 1.06]], "Te": [[9.09, 0.31, 11.45], [13.03, 1.18, 7.24], [9.44, 7.73, 7.08], [6.99, 13.98, 7.86], [10.41, 6.03, 12.17], [14.08, 5.0, 3.09], [4.31, 13.95, 9.99], [1.89, 6.26, 2.66], [10.05, 8.66, 11.39], [12.03, 13.87, 13.05], [14.42, 12.93, 14.0], [0.73, 0.98, 0.94], [12.13, 11.24, 9.71], [10.8, 5.4, 2.15], [13.02, 10.52, 12.98], [12.28, 12.18, 7.09], [6.2, 8.06, 11.21], [7.27, 0.17, 13.57], [14.1, 6.13, 5.91], [4.93, 6.57, 0.58], [9.38, 13.51, 0.75], [7.17, 10.34, 0.0], [3.86, 13.17, 14.21], [14.0, 3.55, 0.37], [3.7, 2.79, 0.12], [10.96, 9.58, 0.88], [3.43, 8.04, 11.55], [8.48, 12.7, 9.87], [0.57, 13.67, 8.08], [0.5, 14.3, 10.69], [7.14, 6.74, 13.59], [8.44, 3.47, 4.65], [5.74, 12.07, 1.43], [5.56, 1.21, 5.47], [6.38, 4.43, 2.93], [7.86, 2.76, 14.59], [11.46, 2.51, 5.13], [11.61, 5.18, 6.7], [8.13, 5.49, 9.69], [10.88, 8.09, 3.24], [5.52, 11.82, 11.33], [11.82, 8.51, 9.17], [1.57, 5.01, 13.74], [7.56, 6.62, 5.19], [13.32, 8.79, 6.13], [10.46, 2.78, 13.73], [14.13, 8.12, 12.37], [11.37, 11.92, 2.22], [12.38, 6.59, 14.14], [7.52, 8.37, 2.96]]}}, "density": {"method": "The volume that VASP's r²SCAN+rVV10 gave after the learned potential's quench.", "known_error": "It was about 4% under the measured density in 32 chalcogenide glasses and films.", "g_per_cm3": 4.54}, "thermal_conductivity": {"method": "Calculated by the harmonic theory of Allen and Feldman, in r²SCAN+rVV10 without spin, by our plane-wave PAW DFT code. That relaxed the cell's atoms again at its volume, to 0.003 eV/Å, and found its force constants by perturbation theory, at 300 eV and Γ. They were interpolated to 4×4×4 wavevectors. The long-ranged forces of the Born charges are left out in this cell, where the filled and empty levels at that k-point, which may be a defect's, lie within 0.5 eV, and the levels there are smeared by 0.05 eV. A mode's diffusivity sums its couplings to the others by the heat flux, and we gave that sum's delta function a Gaussian's standard deviation of 0.38 meV, which is four spacings of the lower half of the modes. The modes have Bose–Einstein statistics, and the structure is frozen at every temperature. Anharmonicity, the long free paths of sound waves, any electrons' heat and a film's interfaces are left out.", "known_error": "It usually reads low, and it failed its check on changes. For about 35 chalcogenide glasses and films at room temperature, it gave a median of about 0.75 of the measured value, and 0.6 to 1.15 for eight in ten. Most bulk selenides read about 0.7, as did Ge₂Sb₂Te₅, the best-measured film, while one laboratory's films and two Te-rich glasses mostly read high. It followed the changes among bulk Ge–Ga–Se glasses, but among like tellurides it did worse than assuming none. Other temperatures are unchecked, and many such glasses soften or crystallise below 600 K.", "cautions": ["Some of these results are doubtful; see the notes after them."], "at_300_k_w_per_m_k": 0.139, "along_x_y_and_z_at_300_k_w_per_m_k": [0.137, 0.145, 0.134], "by_temperature_w_per_m_k": {"100 K": 0.128, "150 K": 0.134, "200 K": 0.137, "250 K": 0.138, "300 K": 0.139, "400 K": 0.139, "500 K": 0.14, "600 K": 0.14}, "notes_on_the_results": {"cautions": ["In this cell, some interpolated modes away from Γ are imaginary, and are left out."]}}, "run_times": ["r²SCAN+rVV10 relaxation, perturbation theory and Allen–Feldman sums in our DFT code (100 atoms): 1,540 s on 16 vCPUs (Intel Xeon)."]}